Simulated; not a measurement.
{"formula": "HfCuAl", "space_group": "Imm2", "property": "relaxed structure and formation energy", "method": {"name": "r²SCAN", "program": "dft", "known_error": "On alloys and other crystals with few anions or none in our tests, it missed measured formation enthalpies by 0.05 eV per atom and volumes by 1.5% on average. Its competing phases and elements may have used any of our builds. Put on one zero, their energies agreed within 0.13 meV per atom in nine of ten, but about one magnetic run in fifty ended in another state."}, "notes": ["The values with spin–orbit coupling rest on a further run, with no atom moved. All the others leave it out.", "The hull is built from a list of measured and predicted phases of these elements, in the same method. Most of those were relaxed by a learned potential and then loosely by DFT, which in a few left the potential's cell as it was.", "In our tests the cohesive energies of 22 transition metals missed by 0.4 eV per atom on average, and a compound carries its elements' errors in proportion.", "The states at the Fermi level are averaged over about 0.1 eV.", "A label such as Hf1 counts that element's sites, in the structure's order.", "The formation energy is relative to hcp Hf, fcc Cu and fcc Al."], "structure": {"cell": {"a": 4.208, "b": 6.333, "c": 7.32}, "sites": [["Hf", "2a", 0, 0, 0], ["Hf", "2b", 0, 0.5, 0.0356], ["Cu", "4d", 0, 0.2175, 0.3503], ["Al", "4d", 0, 0.2663, 0.6829]], "relaxed_in": "r²SCAN", "before_relaxation": {"source": "a calculated one from the Alexandria database", "space_group": "Imm2", "cell": {"a": 4.265, "b": 6.298, "c": 7.404}, "sites": [["Hf", "2a", 0, 0, 0], ["Hf", "2b", 0, 0.5, 0.0196], ["Cu", "4d", 0, 0.2293, 0.3428], ["Al", "4d", 0, 0.2585, 0.676]]}}, "values": {"formation_energy_eV_per_atom": -0.385, "energy_above_hull_meV_per_atom": 56, "cohesive_energy_eV_per_atom": 5.0, "band_gap_eV": 0.0, "states_at_fermi_level_per_eV_per_atom": 0.49, "unenhanced_sommerfeld_coefficient_mJ_per_K2_per_mol_of_atoms": 1.15, "density_g_per_cm3": 9.16, "volume_Å3_per_atom": 16.26, "magnetic_order": "none", "formation_energy_with_spin_orbit_eV_per_atom": -0.385, "band_gap_with_spin_orbit_eV": 0.0, "states_at_fermi_level_with_spin_orbit_per_eV_per_atom": 0.49, "dimensions_of_bonding": 3, "is_polar": true, "nearest_neighbours_Å": {"Cu–Al": 2.44, "Hf–Cu": 2.86, "Hf–Al": 2.87}, "neighbours": {"Hf1": "6 Al (2 at 2.87 and 4 at 2.90 Å), 6 Cu (2 at 2.91 and 4 at 2.97 Å) and 2 Hf at 3.18 Å", "Hf2": "6 Cu (4 at 2.86 and 2 at 2.92 Å), 6 Al (4 at 2.90 and 2 at 2.98 Å) and 2 Hf at 3.18 Å", "Cu": "3 Al (2 at 2.44 and 1 at 2.45 Å), 1 Cu at 2.75 Å and 6 Hf at 2.86 to 2.97 Å", "Al": "3 Cu (2 at 2.44 and 1 at 2.45 Å), 6 Hf (1 at 2.87, 4 at 2.90 and 1 at 2.98 Å) and 1 Al at 2.96 Å"}, "lowest_mixture_of_other_formulas": [{"formula": "Hf6Cu16Al7", "space_group": "Fm-3m", "share_of_atoms": 0.562, "formation_energy_eV_per_atom": -0.364, "structure_is_by_analogy": true}, {"formula": "Hf4Al3", "space_group": "P6/mmm", "share_of_atoms": 0.298, "formation_energy_eV_per_atom": -0.446, "structure_is_from": "the Materials Project"}, {"formula": "Hf2CuAl3", "space_group": "R-3m", "share_of_atoms": 0.14, "formation_energy_eV_per_atom": -0.502, "structure_is_from": "the Materials Project"}], "energy_above_that_mixture_meV_per_atom": 22}, "notes_on_the_results": {"notes": ["DFT reaches this structure both by itself and after a learned potential has taken the relaxation's first steps. No distortion of lower symmetry was looked for, except any that an order of spins or orbitals brings, so the crystal may be unstable against one.", "The crystal lies 56 meV per atom above another structure of this formula, one from Alexandria in space group P-62m. That structure has a formation energy of −0.441 eV per atom and 16.1 Å³ per atom, and is listed with 9 atoms in its primitive cell. On its own mesh of k-points, that structure's gap is zero in r²SCAN.", "No lower state came from starting with parallel or opposed spins."]}, "run_times": {"relaxation_and_ground_state": ["The learned potential PET-MAD, first guess at the structure, which DFT may not use (6 atoms): 13 s on 4 vCPUs (Intel Xeon).", "r²SCAN single point, 10 runs: from 13 s (6 atoms, 360 k-points, light settings) to 54 s (12 atoms, 180 k-points, spin-polarised, light settings) on 4 vCPUs, summing to 4.9 min.", "r²SCAN single point, 2 runs (12 atoms, 180 k-points, spin-polarised, light settings): 29 to 42 s each on 16 vCPUs (Intel Xeon).", "r²SCAN relaxation (6 atoms, 500 k-points, 7 steps): 17 s on 16 vCPUs (Intel Xeon).", "r²SCAN relaxation (6 atoms, 192 k-points, 5 steps): 26 s on 4 vCPUs (Intel Xeon).", "r²SCAN single point with band energies (6 atoms, 500 k-points, bands at 356 k-points): 21 s on 16 vCPUs (Intel Xeon).", "r²SCAN single point with density of states (6 atoms, 256 k-points, 2,048-point k-mesh for the density of states): 42 s on 4 vCPUs (Intel Xeon).", "r²SCAN+SOC single point with density of states (6 atoms, 256 k-points, 2,048-point k-mesh for the density of states): 57 s on 16 vCPUs (Intel Xeon).", "Together these used 69 vCPU-minutes."]}}